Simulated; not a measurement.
{"material": "amorphous Al₀.₇Sc₀.₃O₁.₂₉N₀.₁₄ on Ga₂AsP", "family": "amorphous insulators on silicon, germanium and other cubic channels", "design": {"channel": "Ga2AsP", "host": "Al", "guest": "Sc", "share": 0.3, "nitrogen": 0.1}, "what": "one periodic stack of amorphous Al₀.₇Sc₀.₃O₁.₂₉N₀.₁₄ and Ga₂AsP(001), with two interfaces", "formula": "Al42Ga48Sc18As20N10O87P20", "method": "A stack is periodic, with two abrupt interfaces on Ga₂AsP(001), and has no native oxide, interlayer, hydrogen or fixed charge. Both of the channel's faces end in Ga. The insulator has just enough extra anions to take the electrons of the faces' cut bonds. The channel is an unstrained, ordered cell of eight atoms, and not a random alloy. The insulator was melted and quenched between the faces by the learned potential PET-MAD, with every mass set to 25 u, under restraints that keep the channel whole, its back bonds free of anions, the anions apart and the film unpolarised. Then r²SCAN relaxed it for up to about eight steps at one k-point, with the channel's inner planes held, and lined up the two sides by the potentials at their atoms. The insulator's edges are medians over 6 cells of the glass alone, which PET-MAD quenched and r²SCAN relaxed. They are from PBE0 with 1/ε∞ of exact exchange, in one snapshot of PET-MAD's zero-point and 300 K vibrations. The channel's edges are HSE06's at r²SCAN's lattice, with the valence edge raised as spin–orbit coupling raises r²SCAN's. The code is our DFT code, but for the channel's lattice and spin–orbit shift and the glass's ε∞, which are VASP's.", "check_against_measurements": {"summary": "This method failed its check, against internal photoemission from one group on 12 channels and photoemission from seven groups on silicon. Between channels, a change in the insulator's conduction edge over the channel's valence edge was 0.68 eV off (root mean square), where 0.5 was allowed and predicting no change gives 0.70. A change of insulator was 0.69 eV off for electrons, against 0.64, and 0.87 for holes, against 0.92. Without silica, both were about twice as far off as predicting no change. Against internal photoemission, the conduction edges of insulators other than silica lay 0.5 eV too low on silicon, on average, and 0.5 eV too high on germanium. Barriers for holes were 0.7 eV too high on average, and Al₂O₃'s and HfO₂'s on silicon 0.9 to 2.3 eV too high. Nine of the alloy channels weren't compared, SiGe among them. The channel's gap, which the barrier for electrons subtracts, is unchecked, as are the density, the permittivity and the bonds.", "properties": {}}, "caveats": ["The potential feels no long-range field, and it sets where the ions near the interface end up, and so the interface's dipole. Melting eight pairs again in r²SCAN moved their mean barriers by up to 0.7 eV, and the standard errors leave that out.", "A stack has a gap if r²SCAN gives it over 0.3 eV at its one k-point. The others are averaged in, and the mean is unsound if they are the majority.", "By our own rule, a cell is partly crystallised if its cations' strongest Bragg peak is over half a perfect crystal's. Glassy ones have 0.15 to 0.4 of it, and some lie between.", "The hybrid's gaps of these glasses can miss those of real films by about 2 eV either way. Silica's is 9.9 eV against a measured 8.9 (Afanas'ev and Stesmans, 2000)."], "this_stack": {"electron_barrier_ev": 1.468, "hole_barrier_ev": 2.687, "r2scan_gap_at_one_k_point_ev": 0.921}, "mean_of_all_stacks": {"electron_barrier_ev": 1.739, "hole_barrier_ev": 2.416, "percent_with_a_gap": 100.0}, "partly_crystallised": false, "strongest_bragg_peak_of_the_cations": 0.363, "mean_atom_of_the_channel_faces": {"bonds_to_insulator_anions": 1.75, "bonds_to_insulator_cations": 0.188, "bonds_along_the_face": 0.125, "share_with_under_four_bonds": 0.188}, "largest_force_left_ev_angstrom": 0.677, "quench_ps": 13.8, "structure_from_learned_potential": {"lattice_angstrom": [[11.115, 0.0, 0.0], [0.0, 11.115, 0.0], [0.0, 0.0, 31.826]], "sites_fractional": [["Ga", 0.0084, 0.0019, 0.431], ["Ga", 0.2038, 0.2261, 0.4432], ["Ga", 0.9713, 0.4769, 0.4328], ["Ga", 0.2777, 0.7835, 0.4216], ["Ga", 0.4812, 0.9686, 0.4341], ["Ga", 0.7875, 0.3048, 0.4469], ["Ga", 0.5349, 0.5236, 0.429], ["Ga", 0.7324, 0.7552, 0.4447], ["P", 0.1177, 0.369, 0.3945], ["As", 0.3713, 0.1323, 0.399], ["P", 0.129, 0.883, 0.3867], ["As", 0.3746, 0.6175, 0.3903], ["P", 0.6423, 0.3774, 0.3935], ["As", 0.8707, 0.1389, 0.3972], ["P", 0.6261, 0.8722, 0.3929], ["As", 0.8755, 0.6412, 0.3972], ["Ga", 0.9993, 0.2461, 0.349], ["Ga", 0.2548, 0.0116, 0.348], ["Ga", 0.0043, 0.7507, 0.3487], ["Ga", 0.2402, 0.4931, 0.3489], ["Ga", 0.5075, 0.2523, 0.3519], ["Ga", 0.748, 0.0057, 0.3515], ["Ga", 0.5067, 0.75, 0.3479], ["Ga", 0.7541, 0.5084, 0.3498], ["P", 0.125, 0.125, 0.3056], ["As", 0.375, 0.375, 0.3056], ["P", 0.125, 0.625, 0.3056], ["As", 0.375, 0.875, 0.3056], ["P", 0.625, 0.125, 0.3056], ["As", 0.875, 0.375, 0.3056], ["P", 0.625, 0.625, 0.3056], ["As", 0.875, 0.875, 0.3056], ["Ga", 0.0044, 0.0, 0.2619], ["Ga", 0.2456, 0.25, 0.2619], ["Ga", 0.0044, 0.5, 0.2619], ["Ga", 0.2456, 0.75, 0.2619], ["Ga", 0.5044, 0.0, 0.2619], ["Ga", 0.7456, 0.25, 0.2619], ["Ga", 0.5044, 0.5, 0.2619], ["Ga", 0.7456, 0.75, 0.2619], ["P", 0.125, 0.375, 0.2183], ["As", 0.375, 0.125, 0.2183], ["P", 0.125, 0.875, 0.2183], ["As", 0.375, 0.625, 0.2183], ["P", 0.625, 0.375, 0.2183], ["As", 0.875, 0.125, 0.2183], ["P", 0.625, 0.875, 0.2183], ["As", 0.875, 0.625, 0.2183], ["Ga", 0.0044, 0.25, 0.1746], ["Ga", 0.2456, 0.0, 0.1746], ["Ga", 0.0044, 0.75, 0.1746], ["Ga", 0.2456, 0.5, 0.1746], ["Ga", 0.5044, 0.25, 0.1746], ["Ga", 0.7456, 0.0, 0.1746], ["Ga", 0.5044, 0.75, 0.1746], ["Ga", 0.7456, 0.5, 0.1746], ["P", 0.125, 0.125, 0.131], ["As", 0.375, 0.375, 0.131], ["P", 0.125, 0.625, 0.131], ["As", 0.375, 0.875, 0.131], ["P", 0.625, 0.125, 0.131], ["As", 0.875, 0.375, 0.131], ["P", 0.625, 0.625, 0.131], ["As", 0.875, 0.875, 0.131], ["Ga", 0.0061, 0.0033, 0.0859], ["Ga", 0.2459, 0.2502, 0.0867], ["Ga", 0.0057, 0.5038, 0.0843], ["Ga", 0.2455, 0.7414, 0.0835], ["Ga", 0.5088, 0.9976, 0.0892], ["Ga", 0.7514, 0.2495, 0.0857], ["Ga", 0.5054, 0.5013, 0.0838], ["Ga", 0.7458, 0.7466, 0.0847], ["P", 0.1276, 0.3727, 0.0432], ["As", 0.384, 0.1251, 0.0456], ["P", 0.1288, 0.8804, 0.0417], ["As", 0.3746, 0.6155, 0.0368], ["P", 0.6379, 0.3826, 0.0402], ["As", 0.8793, 0.126, 0.0423], ["P", 0.6236, 0.8778, 0.0447], ["As", 0.8789, 0.6295, 0.0383], ["Ga", 0.9949, 0.2674, 0.997], ["Ga", 0.3021, 0.9583, 0.0044], ["Ga", 0.9687, 0.8034, 0.9984], ["Ga", 0.2542, 0.4647, 0.9913], ["Ga", 0.5564, 0.2101, 0.0086], ["Ga", 0.7453, 0.0017, 0.9974], ["Ga", 0.4638, 0.7973, 0.0027], ["Ga", 0.784, 0.4816, 0.9896], ["O", 0.3365, 0.394, 0.8525], ["Sc", 0.7139, 0.3126, 0.8469], ["O", 0.3997, 0.6082, 0.7097], ["Al", 0.7557, 0.6535, 0.7067], ["Sc", 0.3906, 0.9012, 0.9182], ["O", 0.6314, 0.8248, 0.5827], ["O", 0.5448, 0.7688, 0.6585], ["Al", 0.7541, 0.9135, 0.7515], ["Al", 0.4239, 0.0691, 0.5197], ["O", 0.1906, 0.3449, 0.5969], ["O", 0.7434, 0.3457, 0.7311], ["Al", 0.9686, 0.7708, 0.5951], ["Al", 0.2323, 0.184, 0.9433], ["O", 0.8961, 0.6327, 0.5975], ["Al", 0.4388, 0.3441, 0.8143], ["O", 0.1138, 0.0066, 0.5764], ["O", 0.7348, 0.2208, 0.4928], ["O", 0.2921, 0.199, 0.8894], ["O", 0.8552, 0.3704, 0.8011], ["O", 0.5328, 0.0011, 0.4874], ["O", 0.2661, 0.3582, 0.6859], ["O", 0.7131, 0.5779, 0.9452], ["Al", 0.3893, 0.3656, 0.5067], ["Al", 0.5873, 0.5526, 0.5156], ["Al", 0.0043, 0.1299, 0.6888], ["O", 0.3459, 0.9642, 0.853], ["O", 0.7668, 0.9109, 0.8076], ["Al", 0.6692, 0.4187, 0.6879], ["Sc", 0.2414, 0.6748, 0.7332], ["Al", 0.2436, 0.2444, 0.6357], ["N", 0.3052, 0.0769, 0.6355], ["Sc", 0.9409, 0.2901, 0.9147], ["O", 0.5194, 0.7767, 0.9461], ["N", 0.0723, 0.2067, 0.9479], ["O", 0.6763, 0.0462, 0.7407], ["Al", 0.8581, 0.8224, 0.8399], ["O", 0.931, 0.8809, 0.4565], ["N", 0.8792, 0.3631, 0.9676], ["O", 0.6464, 0.5447, 0.7333], ["Sc", 0.873, 0.2272, 0.5441], ["O", 0.2282, 0.7331, 0.7956], ["O", 0.8466, 0.1353, 0.687], ["O", 0.725, 0.1672, 0.8107], ["O", 0.1738, 0.5601, 0.9573], ["O", 0.1521, 0.9851, 0.7684], ["Sc", 0.296, 0.8993, 0.7997], ["O", 0.7315, 0.8343, 0.4969], ["N", 0.2668, 0.591, 0.6167], ["Al", 0.8975, 0.8476, 0.9207], ["O", 0.0834, 0.7681, 0.6352], ["Al", 0.382, 0.5799, 0.5721], ["Sc", 0.5085, 0.9038, 0.6187], ["O", 0.4558, 0.1836, 0.8147], ["O", 0.0265, 0.773, 0.9428], ["Al", 0.884, 0.8846, 0.5082], ["Sc", 0.8264, 0.1984, 0.7535], ["O", 0.0214, 0.5647, 0.8035], ["Al", 0.7704, 0.4754, 0.768], ["Sc", 0.5042, 0.7681, 0.718], ["O", 0.5763, 0.059, 0.6431], ["Al", 0.9791, 0.8499, 0.6762], ["O", 0.7503, 0.5902, 0.809], ["O", 0.6778, 0.317, 0.6436], ["O", 0.3207, 0.4571, 0.5435], ["Sc", 0.4204, 0.3763, 0.9125], ["Al", 0.0247, 0.8846, 0.7648], ["O", 0.4627, 0.2226, 0.513], ["O", 0.1117, 0.0964, 0.4658], ["O", 0.3147, 0.3198, 0.9617], ["O", 0.0759, 0.9843, 0.6831], ["O", 0.5925, 0.4015, 0.5441], ["O", 0.0246, 0.4829, 0.6503], ["Al", 0.7678, 0.5878, 0.8917], ["Sc", 0.5614, 0.8369, 0.5267], ["O", 0.8701, 0.5604, 0.7344], ["O", 0.4752, 0.6624, 0.5352], ["O", 0.1973, 0.2087, 0.8089], ["Al", 0.2054, 0.2965, 0.853], ["O", 0.2951, 0.0375, 0.9522], ["O", 0.8313, 0.3882, 0.5715], ["Al", 0.1034, 0.6855, 0.8274], ["N", 0.7333, 0.5508, 0.6581], ["Sc", 0.8848, 0.5338, 0.5415], ["Al", 0.0829, 0.1395, 0.7822], ["Al", 0.4503, 0.1492, 0.6541], ["O", 0.9619, 0.7898, 0.5416], ["O", 0.0592, 0.3536, 0.863], ["N", 0.8862, 0.4179, 0.477], ["Al", 0.0096, 0.607, 0.7496], ["Al", 0.1305, 0.4937, 0.6073], ["Al", 0.8239, 0.0638, 0.8399], ["O", 0.5798, 0.2946, 0.8964], ["O", 0.2705, 0.0679, 0.5309], ["N", 0.0208, 0.2228, 0.7374], ["O", 0.3732, 0.8579, 0.4571], ["Al", 0.6376, 0.1529, 0.9157], ["O", 0.5801, 0.4195, 0.8183], ["O", 0.5067, 0.4031, 0.6983], ["O", 0.2433, 0.319, 0.4898], ["Al", 0.4888, 0.5191, 0.745], ["Sc", 0.3954, 0.4724, 0.651], ["Al", 0.961, 0.0144, 0.5879], ["Al", 0.6141, 0.2509, 0.5253], ["Al", 0.5979, 0.5852, 0.8221], ["Al", 0.2415, 0.7476, 0.6356], ["O", 0.9476, 0.0845, 0.8045], ["Al", 0.2749, 0.9923, 0.5852], ["O", 0.2734, 0.7851, 0.9186], ["O", 0.3945, 0.3939, 0.7646], ["N", 0.6445, 0.1198, 0.9716], ["O", 0.997, 0.8047, 0.8129], ["O", 0.0652, 0.7533, 0.7338], ["O", 0.491, 0.6332, 0.7853], ["Al", 0.1612, 0.3642, 0.5409], ["O", 0.6798, 0.2054, 0.5724], ["N", 0.8442, 0.8917, 0.9714], ["Sc", 0.089, 0.3676, 0.7005], ["O", 0.6852, 0.7832, 0.7305], ["O", 0.525, 0.0572, 0.8939], ["O", 0.4867, 0.4574, 0.4789], ["O", 0.9083, 0.9012, 0.6217], ["N", 0.4113, 0.1468, 0.7126], ["Sc", 0.6513, 0.6554, 0.609], ["O", 0.0579, 0.2379, 0.5349], ["O", 0.7878, 0.1722, 0.8874], ["O", 0.4569, 0.5213, 0.9394], ["O", 0.8908, 0.1463, 0.6013], ["O", 0.4087, 0.2895, 0.6313], ["O", 0.0694, 0.4939, 0.554], ["O", 0.9024, 0.9126, 0.7307], ["Sc", 0.2583, 0.9969, 0.6934], ["O", 0.8807, 0.9454, 0.8759], ["O", 0.6293, 0.6267, 0.4629], ["Sc", 0.5152, 0.0789, 0.7609], ["Al", 0.682, 0.3642, 0.5905], ["O", 0.0982, 0.2222, 0.6586], ["Al", 0.8949, 0.5757, 0.6484], ["O", 0.1063, 0.6375, 0.8766], ["O", 0.4264, 0.9132, 0.7555], ["O", 0.8413, 0.7267, 0.8839], ["O", 0.7112, 0.5992, 0.5473], ["Sc", 0.74, 0.1461, 0.6376], ["Al", 0.5619, 0.6306, 0.9307], ["Al", 0.3858, 0.3061, 0.7183], ["O", 0.9304, 0.0299, 0.5303], ["O", 0.1348, 0.5312, 0.7292], ["O", 0.6112, 0.6205, 0.8762], ["O", 0.2829, 0.8103, 0.6881], ["Al", 0.4073, 0.109, 0.8619], ["O", 0.8851, 0.7179, 0.6774], ["O", 0.8418, 0.4524, 0.877], ["Al", 0.1539, 0.6838, 0.9256], ["Al", 0.1085, 0.0888, 0.5245], ["Al", 0.9565, 0.4486, 0.8359], ["O", 0.4586, 0.9774, 0.5621], ["O", 0.3193, 0.8452, 0.6023], ["O", 0.5069, 0.541, 0.6075]]}, "structure_after_r2scan": {"lattice_angstrom": [[11.115, 0.0, 0.0], [0.0, 11.115, 0.0], [0.0, 0.0, 31.826]], "sites_fractional": [["Ga", 0.0051, 0.9974, 0.431], ["Ga", 0.1999, 0.2212, 0.4435], ["Ga", 0.9704, 0.4752, 0.4332], ["Ga", 0.2748, 0.7814, 0.4233], ["Ga", 0.4807, 0.9664, 0.4353], ["Ga", 0.787, 0.3038, 0.4474], ["Ga", 0.5315, 0.521, 0.4307], ["Ga", 0.7289, 0.75, 0.4454], ["P", 0.1168, 0.3668, 0.395], ["As", 0.3701, 0.1301, 0.4001], ["P", 0.1283, 0.8813, 0.387], ["As", 0.3732, 0.6165, 0.3916], ["P", 0.6404, 0.3766, 0.3945], ["As", 0.8693, 0.137, 0.3977], ["P", 0.6244, 0.8699, 0.3937], ["As", 0.874, 0.6393, 0.3975], ["Ga", 0.998, 0.2446, 0.3491], ["Ga", 0.2545, 0.0104, 0.3484], ["Ga", 0.0035, 0.749, 0.3487], ["Ga", 0.2395, 0.4924, 0.3493], ["Ga", 0.5069, 0.2519, 0.3522], ["Ga", 0.7463, 0.0043, 0.3516], ["Ga", 0.5051, 0.7488, 0.3484], ["Ga", 0.752, 0.5061, 0.3501], ["P", 0.125, 0.125, 0.3056], ["As", 0.375, 0.375, 0.3056], ["P", 0.125, 0.625, 0.3056], ["As", 0.375, 0.875, 0.3056], ["P", 0.625, 0.125, 0.3056], ["As", 0.875, 0.375, 0.3056], ["P", 0.625, 0.625, 0.3056], ["As", 0.875, 0.875, 0.3056], ["Ga", 0.0044, 0.0, 0.2619], ["Ga", 0.2456, 0.25, 0.2619], ["Ga", 0.0044, 0.5, 0.2619], ["Ga", 0.2456, 0.75, 0.2619], ["Ga", 0.5044, 0.0, 0.2619], ["Ga", 0.7456, 0.25, 0.2619], ["Ga", 0.5044, 0.5, 0.2619], ["Ga", 0.7456, 0.75, 0.2619], ["P", 0.125, 0.375, 0.2183], ["As", 0.375, 0.125, 0.2183], ["P", 0.125, 0.875, 0.2183], ["As", 0.375, 0.625, 0.2183], ["P", 0.625, 0.375, 0.2183], ["As", 0.875, 0.125, 0.2183], ["P", 0.625, 0.875, 0.2183], ["As", 0.875, 0.625, 0.2183], ["Ga", 0.0044, 0.25, 0.1746], ["Ga", 0.2456, 0.0, 0.1746], ["Ga", 0.0044, 0.75, 0.1746], ["Ga", 0.2456, 0.5, 0.1746], ["Ga", 0.5044, 0.25, 0.1746], ["Ga", 0.7456, 0.0, 0.1746], ["Ga", 0.5044, 0.75, 0.1746], ["Ga", 0.7456, 0.5, 0.1746], ["P", 0.125, 0.125, 0.131], ["As", 0.375, 0.375, 0.131], ["P", 0.125, 0.625, 0.131], ["As", 0.375, 0.875, 0.131], ["P", 0.625, 0.125, 0.131], ["As", 0.875, 0.375, 0.131], ["P", 0.625, 0.625, 0.131], ["As", 0.875, 0.875, 0.131], ["Ga", 0.0026, 0.0044, 0.0872], ["Ga", 0.247, 0.2462, 0.0868], ["Ga", 0.0049, 0.5031, 0.0848], ["Ga", 0.2453, 0.7432, 0.0845], ["Ga", 0.5057, 0.9989, 0.0891], ["Ga", 0.7477, 0.2499, 0.0858], ["Ga", 0.5045, 0.5001, 0.0847], ["Ga", 0.7469, 0.7432, 0.0859], ["P", 0.126, 0.3693, 0.0439], ["As", 0.3737, 0.111, 0.0429], ["P", 0.1112, 0.8672, 0.0423], ["As", 0.3665, 0.6117, 0.0371], ["P", 0.6295, 0.3798, 0.0391], ["As", 0.8751, 0.1231, 0.0423], ["P", 0.6267, 0.8809, 0.0457], ["As", 0.8715, 0.6231, 0.0378], ["Ga", 0.9933, 0.2659, 0.9979], ["Ga", 0.2558, 0.9552, 0.0008], ["Ga", 0.9496, 0.7963, 0.9981], ["Ga", 0.2474, 0.46, 0.9904], ["Ga", 0.5441, 0.2068, 0.0086], ["Ga", 0.7387, 0.0, 0.996], ["Ga", 0.4926, 0.7639, 0.0059], ["Ga", 0.7752, 0.4775, 0.9864], ["O", 0.3251, 0.3836, 0.8516], ["Sc", 0.7036, 0.3027, 0.8475], ["O", 0.3939, 0.5938, 0.7088], ["Al", 0.7528, 0.6417, 0.7086], ["Sc", 0.3906, 0.9002, 0.9197], ["O", 0.6229, 0.8141, 0.5838], ["O", 0.5379, 0.7607, 0.661], ["Al", 0.7506, 0.9004, 0.7522], ["Al", 0.4205, 0.0625, 0.5202], ["O", 0.1855, 0.3351, 0.5981], ["O", 0.7393, 0.3336, 0.732], ["Al", 0.9663, 0.7589, 0.5942], ["Al", 0.2272, 0.1835, 0.9434], ["O", 0.8963, 0.6204, 0.5981], ["Al", 0.4273, 0.3294, 0.814], ["O", 0.1114, 0.9935, 0.5755], ["O", 0.7341, 0.2177, 0.4929], ["O", 0.2845, 0.1903, 0.8897], ["O", 0.8504, 0.3579, 0.8018], ["O", 0.5327, 0.995, 0.4892], ["O", 0.2612, 0.3482, 0.6866], ["O", 0.7078, 0.5696, 0.9406], ["Al", 0.3847, 0.3586, 0.5071], ["Al", 0.5835, 0.5449, 0.5173], ["Al", 0.9981, 0.1173, 0.6887], ["O", 0.3347, 0.9482, 0.857], ["O", 0.762, 0.902, 0.8084], ["Al", 0.6667, 0.4053, 0.6882], ["Sc", 0.2348, 0.6571, 0.7334], ["Al", 0.2397, 0.2326, 0.6359], ["N", 0.301, 0.0643, 0.6352], ["Sc", 0.9338, 0.2783, 0.9159], ["O", 0.5206, 0.7715, 0.9476], ["N", 0.0677, 0.1992, 0.9491], ["O", 0.6736, 0.0331, 0.7413], ["Al", 0.859, 0.8196, 0.8401], ["O", 0.9266, 0.8758, 0.4561], ["N", 0.8739, 0.3562, 0.9688], ["O", 0.6425, 0.5317, 0.7362], ["Sc", 0.8701, 0.2159, 0.5444], ["O", 0.2265, 0.7242, 0.7942], ["O", 0.8408, 0.1209, 0.6874], ["O", 0.7097, 0.1572, 0.8115], ["O", 0.1662, 0.558, 0.9572], ["O", 0.1433, 0.972, 0.7693], ["Sc", 0.2895, 0.8909, 0.8005], ["O", 0.7283, 0.8272, 0.4982], ["N", 0.2601, 0.5804, 0.6182], ["Al", 0.8901, 0.8384, 0.9205], ["O", 0.0775, 0.7578, 0.6358], ["Al", 0.3759, 0.5724, 0.5732], ["Sc", 0.5003, 0.8918, 0.6197], ["O", 0.4444, 0.1685, 0.8158], ["O", 0.018, 0.7674, 0.9442], ["Al", 0.881, 0.8764, 0.5079], ["Sc", 0.8208, 0.1831, 0.7537], ["O", 0.0206, 0.558, 0.8117], ["Al", 0.7635, 0.4618, 0.7696], ["Sc", 0.4984, 0.7564, 0.7206], ["O", 0.5721, 0.0472, 0.6431], ["Al", 0.9701, 0.8393, 0.6743], ["O", 0.7406, 0.5679, 0.8153], ["O", 0.6765, 0.305, 0.6439], ["O", 0.3175, 0.448, 0.545], ["Sc", 0.4119, 0.3747, 0.9114], ["Al", 0.0239, 0.8648, 0.7632], ["O", 0.4596, 0.2161, 0.5138], ["O", 0.1084, 0.0906, 0.4661], ["O", 0.3086, 0.3181, 0.9608], ["O", 0.068, 0.9706, 0.6833], ["O", 0.5922, 0.3933, 0.5453], ["O", 0.0199, 0.4722, 0.6523], ["Al", 0.7583, 0.5795, 0.8838], ["Sc", 0.5584, 0.828, 0.5268], ["O", 0.8647, 0.5543, 0.7398], ["O", 0.47, 0.6541, 0.5367], ["O", 0.1883, 0.191, 0.8105], ["Al", 0.1967, 0.284, 0.8531], ["O", 0.2954, 0.0381, 0.9527], ["O", 0.8299, 0.3771, 0.5721], ["Al", 0.1089, 0.6842, 0.8307], ["N", 0.7295, 0.5398, 0.6602], ["Sc", 0.8808, 0.5225, 0.5414], ["Al", 0.073, 0.126, 0.783], ["Al", 0.4458, 0.1359, 0.6541], ["O", 0.9584, 0.7794, 0.5409], ["O", 0.0536, 0.343, 0.8647], ["N", 0.8843, 0.4185, 0.4777], ["Al", 0.0069, 0.5895, 0.7556], ["Al", 0.1236, 0.4829, 0.6084], ["Al", 0.8126, 0.0565, 0.8407], ["O", 0.5691, 0.2866, 0.897], ["O", 0.2673, 0.064, 0.531], ["N", 0.0147, 0.2088, 0.7376], ["O", 0.3715, 0.8559, 0.4584], ["Al", 0.6264, 0.1455, 0.916], ["O", 0.5661, 0.4077, 0.8199], ["O", 0.5044, 0.3915, 0.6984], ["O", 0.2386, 0.3129, 0.4906], ["Al", 0.4832, 0.5047, 0.7441], ["Sc", 0.3893, 0.4623, 0.6514], ["Al", 0.9588, 0.0032, 0.5873], ["Al", 0.6115, 0.2438, 0.5251], ["Al", 0.5831, 0.5728, 0.8217], ["Al", 0.2351, 0.7371, 0.6368], ["O", 0.9344, 0.0858, 0.806], ["Al", 0.2738, 0.9803, 0.5841], ["O", 0.2718, 0.8062, 0.9505], ["O", 0.3899, 0.3792, 0.7639], ["N", 0.6342, 0.1168, 0.9722], ["O", 0.9965, 0.796, 0.8135], ["O", 0.0611, 0.7307, 0.7356], ["O", 0.4815, 0.6224, 0.7838], ["Al", 0.158, 0.355, 0.5418], ["O", 0.6772, 0.1949, 0.5721], ["N", 0.8291, 0.8836, 0.97], ["Sc", 0.0844, 0.3538, 0.7016], ["O", 0.6801, 0.7696, 0.7326], ["O", 0.5131, 0.0466, 0.8957], ["O", 0.4841, 0.451, 0.4802], ["O", 0.9037, 0.8894, 0.6207], ["N", 0.4069, 0.1327, 0.7127], ["Sc", 0.6456, 0.6457, 0.6101], ["O", 0.0546, 0.2288, 0.5358], ["O", 0.7755, 0.1621, 0.888], ["O", 0.4492, 0.5207, 0.9383], ["O", 0.888, 0.1339, 0.6018], ["O", 0.4043, 0.2774, 0.6326], ["O", 0.0658, 0.4842, 0.5549], ["O", 0.8985, 0.8976, 0.7317], ["Sc", 0.2501, 0.9869, 0.6921], ["O", 0.8766, 0.9398, 0.8766], ["O", 0.625, 0.6231, 0.4651], ["Sc", 0.5129, 0.0682, 0.7616], ["Al", 0.6818, 0.352, 0.5908], ["O", 0.0972, 0.2065, 0.6599], ["Al", 0.8905, 0.5661, 0.6491], ["O", 0.1588, 0.6883, 0.8797], ["O", 0.4258, 0.9029, 0.7592], ["O", 0.84, 0.7173, 0.8822], ["O", 0.707, 0.5908, 0.5497], ["Sc", 0.7359, 0.1326, 0.6373], ["Al", 0.5586, 0.6245, 0.9285], ["Al", 0.3828, 0.2929, 0.7173], ["O", 0.9262, 0.0211, 0.5303], ["O", 0.1285, 0.5092, 0.7354], ["O", 0.5973, 0.6204, 0.8743], ["O", 0.275, 0.7992, 0.6898], ["Al", 0.3956, 0.0967, 0.8629], ["O", 0.8785, 0.7074, 0.6783], ["O", 0.8359, 0.4382, 0.8783], ["Al", 0.16, 0.698, 0.9341], ["Al", 0.1068, 0.0811, 0.5243], ["Al", 0.9488, 0.4317, 0.8373], ["O", 0.4473, 0.9672, 0.5628], ["O", 0.3133, 0.8329, 0.6035], ["O", 0.5003, 0.5343, 0.6089]]}, "definitions": "The barrier for holes is the channel's valence edge less the insulator's, and that for electrons is the insulator's conduction edge less the channel's. By our own rule, the glass's valence edge passes over one filled level for every 20 anions, which in oxides usually puts it 0.2 to 0.7 eV under the highest, and with nitrogen can put it further. Its conduction edge passes over up to as many empty levels that are spread over fewer than ten atoms.", "run_times": ["r²SCAN and HSE06 on the channel's crystal in our DFT code (8 atoms): 49 s on 16 vCPUs (AMD EPYC).", "melt, quench and vibrations of the glass with PET-MAD, 6 runs (119 atoms): 2,479 to 2,746 s each on 4 vCPUs (AMD EPYC).", "r²SCAN relaxation of the glass in our DFT code, 6 runs (119 atoms): 122 to 340 s each on 16 vCPUs (AMD EPYC, Intel Xeon).", "levels of the glass in our DFT code, once with HSE06 and twice with dielectric-dependent PBE0, 6 runs (119 atoms): 233 to 469 s each on 16 vCPUs (AMD EPYC, Intel Xeon).", "melt and quench of the insulator on the channel with PET-MAD, 10 runs (245 atoms): 1,205 to 2,861 s each on 16 vCPUs (AMD EPYC).", "r²SCAN relaxation of the stack in our DFT code, 10 runs (245 atoms): 169 to 344 s each on 16 vCPUs (AMD EPYC, Intel Xeon)."]}